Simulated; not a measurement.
{"formula": "SrLaMg2Co", "space_group": "P4/mmm", "property": "magnetocrystalline anisotropy and orbital moments", "method": {"name": "r²SCAN with spin–orbit coupling, in the projected form, by second variation, summed by tetrahedra", "program": "dft", "known_error": "On 20 ferromagnetic metals in our tests, given their measured structures and orders, it had the measured easy direction for 16 and the anisotropy constant within a factor of two for 10, but another order can reverse its sign. r²SCAN has no unique form for spins that can tilt. On 60 random magnets with small cells, in the DFT code but with smearing, older PAW data and coarser k-meshes, the spin–orbit part in its multicollinear form, which we trust less, differed from the projected form's by a median of 21%, and had the other sign for 6. In the projected form, second variation came within 10% of self-consistent runs for 56 of the 58 of those that had both."}, "notes": ["The anisotropy is for 0 K, and includes the dipolar energy. We haven't tested the orbital moments against measurements.", "The remaining notes are on the crystal's structure and ground state.", "r²SCAN puts the magnetic metals Cr, Fe and Co too low in energy beside many of their compounds, so one that has been made can seem unstable, most of all where that element is among its competing phases.", "r²SCAN can give a metal moments that are too large, or that the real one lacks, and can choose the wrong order."], "values": {"anisotropy_constant_MJ_per_m3": 0.096, "anisotropy_energy_meV_per_magnetic_atom": 0.085, "easy_axis": "c", "direction_is_clear_of_the_k_point_error": true, "orbital_moments_μB": {"spins along c": {"Co": 0.059}, "spins along a": {"Co": 0.033}}}, "structure": {"cell": {"a": 5.33, "c": 4.984}, "sites": [["Sr", "1a", 0, 0, 0], ["La", "1c", 0.5, 0.5, 0], ["Mg", "2e", 0, 0.5, 0.5], ["Co", "1d", 0.5, 0.5, 0.5]], "relaxed_in": "r²SCAN", "starting_structure": "a calculated one from the Alexandria database"}, "ground_state": {"method": "r²SCAN", "program": "dft", "energy_above_hull_meV_per_atom": 98, "magnetic_order": "antiferromagnetic"}, "notes_on_the_results": {"notes": ["In the calculated order, spins are opposed in all of the Co–Co pairs at 4.98 Å and in all at 5.33 Å. The real crystal's pattern can be another.", "Spin–orbit coupling is added to the collinear state by second variation. In r²SCAN the spin moments within atomic spheres are Co ±0.84 μB.", "The easy axis is c. Spins at right angles to it, along a, cost 0.085 meV per magnetic atom more, so K = 0.096 MJ/m³, to within about 0.006 from the k-points and how they are summed.", "In meV per magnetic atom, the energy along a less that along c is made of +0.078 from spin–orbit coupling in second variation with smearing, +0.008 from removing the smearing and +0.000 from the dipolar fields between the atoms (without a sample's shape). Half the change in each element's spin–orbit energy is Sr +0.010, La −0.004, Mg +0.000, Co +0.069. That splits what two elements cause together equally between them, and would add up to the first part if second order were exact.", "Orbital moments are means over a site's atoms, projected on orthogonalised (Löwdin) atomic orbitals, in second variation, and positive where parallel to the atom's spin.", "The dipolar part is summed over the spin density of the run without spin–orbit coupling. It leaves out each atom's field on itself, taking an atom to be all the points that lie nearest to it. With touching spheres as the atoms, it would be −0.001 meV per magnetic atom, in place of +0.000.", "In its projected form, r²SCAN sees the spin density only along the direction that is being tested, so a tilt of the spins away from that direction has no exchange field.", "The finest k-mesh has 1,000 points. The directions' energies are summed on it by tetrahedra, which have no smearing but converge more slowly with the k-mesh. The density, the spin and orbital moments and the elements' shares have a Gaussian smearing of 0.1 eV. The PAW data and the cutoff, of 561 eV, are the defaults of the DFT code."]}, "run_times": {"this_property": ["r²SCAN single point (10 atoms, 5×5×5 k-mesh, spin-polarised): 21 s on 4 vCPUs (Intel Xeon).", "NumPy and SciPy, dipolar sum over the spin density: 6 s on 4 vCPUs (Intel Xeon).", "r²SCAN single point with force-theorem magnetic anisotropy, continued from the converged state (10 atoms, 5×5×5 k-mesh, 10×10×10 k-mesh for the non-self-consistent bands, spin-polarised): 2.3 min on 4 vCPUs (Intel Xeon).", "Together these used 11 vCPU-minutes."]}}